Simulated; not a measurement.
{"formula": "SrTeO3·H2O", "space_group": "P2_1/c", "property": "surface energy and band edges", "of": {"face": "(1 0 0)", "termination": "H, with O at 0.98 Å beneath it as cut"}, "method": {"name": "r²SCAN+rVV10 on a slab, with HSE06 for the band edges that are marked so", "program": "dft", "known_error": "In our tests on ten faces, ionisation energies were on average 0.4 eV off in HSE06 and 0.8 in r²SCAN, and up to 1.1 and 1.7 too low (MgO), and seven faces' affinities 0.3 and 0.4 eV off on average, and up to 0.9 and 1.2; the surface energy is untested."}, "notes": ["Layers, chains or molecules can stay where the learned potential left them, with forces under the limit, so the outer atoms' moves are unsure.", "The cut parts a slightly buckled plane of atoms, and a face that ends in the whole plane can have very different values.", "The cut breaks only long contacts, 6.8 H–O (1.73 Å) per nm², for the two new faces together.", "The slab is bare and stoichiometric. A learned potential (PET-OMat) chose its cut and starting positions, from which r²SCAN+rVV10 relaxed it, with its middle held. A reconstruction may have been missed.", "The values leave out spin–orbit coupling.", "The remaining notes are on the crystal's structure and ground state.", "The gap in r²SCAN+rVV10 is typically 20 to 30% too narrow, by our tests."], "caution": "Some of these results are doubtful; see the notes after them.", "structure": {"cell": {"a": 7.647, "b": 7.13, "c": 8.286, "beta": 107.27}, "sites": [["Sr", "4e", 0.1028, 0.143, 0.3361], ["H", "4e", 0.3039, 0.053, 0.709], ["H", "4e", 0.4913, 0.0817, 0.6688], ["Te", "4e", 0.2909, 0.6801, 0.5076], ["O", "4e", 0.0669, 0.6924, 0.9493], ["O", "4e", 0.2002, 0.0187, 0.8571], ["O", "4e", 0.2801, 0.5806, 0.7135], ["O", "4e", 0.357, 0.0832, 0.616]], "relaxed_in": "r²SCAN+rVV10", "starting_structure": "a calculated one from the Materials Project", "slab": {"atoms": 96, "thickness_A": 21.9, "surface_cell": {"a": 7.13, "b": 8.29, "gamma": 90.0}}}, "values": {"surface_energy_J_per_m2": 0.23, "ionisation_energy_eV": 6.54, "electron_affinity_eV": 2.25, "ionisation_energy_hse06_eV": 7.09, "electron_affinity_hse06_eV": 1.88, "gap_at_face_eV": 4.28, "tensile_surface_stress_averaged_over_directions_N_per_m": 0.4, "outer_atoms_move_out_from_slab_middle_A": {"H": -0.88}}, "ground_state": {"method": "r²SCAN+rVV10", "program": "dft", "energy_above_hull_meV_per_atom": 0, "magnetic_order": "none"}, "notes_on_the_results": {"notes": ["Relaxing moves H atoms by up to 1.8 Å, so the values are of a face that has rearranged, and may no longer end as it was cut."]}, "run_times": {"this_property": ["The learned potential PET-OMat, first guess at the structure, which DFT may not use (32 atoms): 19 s on 4 vCPUs (AMD EPYC).", "The learned potential PET-OMat, screening and relaxations of candidate slabs, 3 runs (at most 128 atoms): from 3.8 min (1 face) to 14 min (14 faces) on 16 vCPUs, summing to 23 min.", "r²SCAN+rVV10 relaxation in a fixed cell, 6 runs (cell with vacuum): from 35 s (96 atoms, 6 k-points, 5 steps) to 3.8 min (96 atoms, 4 k-points, 18 steps) on 16 vCPUs (Intel Xeon), summing to 9.5 min.", "r²SCAN+rVV10 single point, 12 runs: from 9 s (32 atoms, 36 k-points) to 78 s (96 atoms, 9 k-points, cell with vacuum) on 16 vCPUs (Intel Xeon), summing to 6.7 min.", "r²SCAN+rVV10 single point with band energies, 4 runs: from 10 s (32 atoms, 3×3×3 k-mesh, bands at 1 k-point) to 3.6 min (128 atoms, 6 k-points, bands at 17 k-points, cell with vacuum) on 16 vCPUs (Intel Xeon), summing to 7.8 min.", "r²SCAN+rVV10 single point with band energies (32 atoms, 18 k-points, bands at 1 k-point): 19 s on 4 vCPUs (Intel Xeon).", "HSE06 single point, 4 runs: from 19 s (32 atoms, 18 k-points) to 3.1 min (96 atoms, 4 k-points, cell with vacuum) on 16 vCPUs, summing to 6.0 min.", "Together these used 14 vCPU-hours.", "These runs were for 3 cuts of its faces together."]}}